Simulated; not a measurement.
{"layers_of": "Me-amd", "formula": "C4H9N2", "series": "Only the coverage changes.", "abbreviations": {"Me-amd": "N,N'-dimethylacetamidinate, C4H9N2"}, "face": "RhAl(110)", "about": "Part of a network of reactions for the thermal atomic layer deposition of RhAl on itself. The slab was cut from the crystal at rev-vdW-DF2's lattice (a = 2.990 Å), and is 6.4 Å thick, with its lowest 50% of atoms held and Al and Rh outermost. In rev-vdW-DF2 it had the lowest surface energy of 8 endings of 5 low-index faces that aren't polar, each in its smallest cell, at chemical potentials midway between those of the film's equilibria with its two neighbouring solids. In rev-vdW-DF2's tests of this slab with Cl, CO and an adatom, a finer k-mesh than the energies' moved an energy of adsorption by up to 0.04 eV (2.3%), a wider cell (where the site was the same) by 0.009 eV (0.5%), and more held layers by 0.06 eV (3.7%), where the percentages are of those energies' mean size.", "method": "Plane-wave PAW DFT in our DFT code. rev-vdW-DF2 made the structures and vibrations, from starts that learned potentials proposed, and r²SCAN+rVV10, optB88-vdW and RPBE are single points on those structures. optB88-vdW is close kin to rev-vdW-DF2, so their agreement shows little. RPBE has no dispersion, so it binds large fragments too weakly, to the slab and to each other. A star marks what is adsorbed. Energies are electronic, with no zero-point energy unless they say so. PET-MAD ran with D3 dispersion. The slab is Al32Rh32, with its lowest 32 atoms held, in a cell of 1.01 nm² by 27.5 Å, with a dipole correction. Its k-mesh is 2×2 shifted for structures and 3×3 for energies, which are extrapolated from a Gaussian smearing of 0.2 eV. Each energy had a search for lower electronic states. rev-vdW-DF2's also tested for a magnet, and the other methods have spin only where it found one. Each layer is the lowest that was found with every copy whole and touching the slab, and with no atom of the slab over about 1.8 Å from its site. It has to repeat with the cell, so an order that doesn't fit is missed. Copies may not come within bonding distance, of about 1.25 single bonds, except by metal, Si or B atoms, or as bare P. Nothing here tests a layer against breaking up, or against a compound of the film. The cell holds only a few copies, and some counts can't pack evenly in it. So where the binding jumps, and by how much, depends on the cell as well as on the ligand. ", "known_errors": ["Against 9 binding energies of H, O and small molecules on Ru, Rh and Ir, derived from measurements, the mean absolute error was 0.33 eV (29% of the mean size) in rev-vdW-DF2, 0.49 (43%) in r²SCAN+rVV10, 0.33 (29%) in optB88-vdW and 0.29 (25%) in RPBE. In rev-vdW-DF2, all of them were too strong. RPBE's error is mostly that of NH₃ and two alkanes, which it binds too weakly or not at all. In rev-vdW-DF2, 7 differences between them of over 0.2 eV (0.61 on average) were 25% off, and 100% had the right sign. So rev-vdW-DF2 missed our pass mark (0.2 eV and 25%, with differences under 50% off and 85% right in sign). Trends between faces are barely tested. No measured case had a halogen, a precursor or a large ligand, or was on Mo or a compound.", "Against the 7 densest layers seen in vacuum on Ru and Rh, the mean absolute error was 0.10 of a layer (17% of the mean size) in rev-vdW-DF2, 0.14 (23%) in r²SCAN+rVV10, 0.10 (17%) in optB88-vdW and 0.08 (14%) in RPBE. Ours end where one more molecule binds by under 30 kT, partly at assumed temperatures, and Cl's and Br's were 56% and 31% too dense in rev-vdW-DF2, though slow sticking may limit the measured ones. Against 2 measured falls of binding with coverage on Ru, the mean absolute error was 0.18 eV (41% of the mean size) in rev-vdW-DF2, 0.15 (34%) in r²SCAN+rVV10, 0.18 (40%) in optB88-vdW and 0.07 (16%) in RPBE. So rev-vdW-DF2 met our pass mark (20% in the layers, and 0.2 eV and 50% in the falls). No measured case was of a large ligand, or on Mo or a compound.", "For 42 random fragments and faces, a search twice as long from another seed differed by 0.010 eV a copy on average over 216 counts (4% of their mean change with coverage), and 0.24 at worst, where no atom of the slab had moved by over 0.8 Å. Where one had, it was 0.037 eV a copy on average over 69 counts (11% of their mean change with coverage), and 0.23 at worst.", "In 54 random cases with no spin in the narrower cells, VASP's r²SCAN+rVV10 gave the changes in a copy's mean energy with coverage within 0.011 eV of this program's on average (2.4% of their mean size), and 0.05 eV at worst."], "search": "At each count the learned potential PET-MAD began 48 to 96 relaxations, of ordered and random arrangements and of changes to the lowest. Another learned potential also ranked the lowest, with short anneals. DFT relaxed up to 5 of each count, and a lower one may exist.", "reaction": "4 CH4(g) + 2 NH3(g) → Me-amd* + 6.5 H2(g)", "how_to_read": "A further copy's energy is the mean for those added since the row before. Structures have z from the clean slab's highest atom, and leave out H. Distances between copies leave out H.", "clean_face_in_rev-vdW-DF2": {"sides_Å": [[10.36, 0.0], [-3.45, 9.76]], "repeats_of_its_smallest_cell": 8, "work_function_eV": 5.05, "highest_atoms_Å": "Al 6.90 6.10 -2.19; Al 1.73 6.10 -2.19; Al 5.18 3.66 -2.19; Al 8.63 1.22 -2.19; Al 0.00 3.66 -2.19; Al 3.45 1.22 -2.19; Al 3.45 8.54 -2.19; Al -1.73 8.54 -2.19; Rh 4.32 6.10 -2.25; Rh -0.86 6.10 -2.25; Rh 2.59 3.66 -2.25; Rh 6.04 1.22 -2.25; Rh 7.77 3.66 -2.25; Rh 0.86 1.22 -2.25; Rh 0.86 8.54 -2.25; Rh 6.04 8.54 -2.25; Al 5.18 7.32 0.00; Al 0.00 7.32 0.00; Al 3.45 4.88 0.00; Al 6.91 2.44 0.00; Al -1.72 4.88 0.00; Al 1.73 2.44 0.00; Al 5.18 0.00 0.00; Al 0.00 0.00 0.00; Rh 6.04 4.88 -0.18; Rh 0.87 4.88 -0.19; Rh 4.32 2.44 -0.19; Rh 7.77 0.00 -0.19; Rh -0.86 2.44 -0.18; Rh 2.59 0.00 -0.19; Rh 2.59 7.32 -0.19; Rh -2.59 7.32 -0.19"}, "layers": [{"copies": 1, "per_nm²": 1.0, "each_further_copy_eV": {"rev-vdW-DF2": 3.16, "r²SCAN+rVV10": 3.62, "optB88-vdW": 3.02, "RPBE": 5.15, "range": "2.13 eV, 57% of their mean size (0.60 eV without RPBE)", "signs": "agree"}, "in_rev-vdW-DF2": {"copies_by_their_bonds": {"N to 1 Al; N to 1 Rh": 1}, "bonds_to_the_slab_Å": {"N–Al": "1.93", "N–Rh": "2.14"}, "mean_bader_charge_e": -0.65, "work_function_eV": 3.86, "largest_move_of_a_slab_atom_Å": 0.17, "structure_Å": "C -1.12 -0.24 2.83; N 0.13 -0.13 2.09; C 1.30 0.00 2.75; C 1.30 -0.03 4.26; N 2.43 0.16 2.07; C 3.65 0.50 2.79"}}, {"copies": 2, "per_nm²": 2.0, "each_further_copy_eV": {"rev-vdW-DF2": 3.23, "r²SCAN+rVV10": 3.66, "optB88-vdW": 3.05, "RPBE": 5.68, "range": "2.63 eV, 67% of their mean size (0.61 eV without RPBE)", "signs": "agree"}, "mean_of_all_copies_eV": {"rev-vdW-DF2": 3.2, "r²SCAN+rVV10": 3.64, "optB88-vdW": 3.03, "RPBE": 5.41}, "in_rev-vdW-DF2": {"copies_by_their_bonds": {"N to 1 Al; N to 1 Al and 1 Rh": 1, "N to 1 Al; N to 1 Rh": 1}, "bonds_to_the_slab_Å": {"N–Al": "1.96 to 2.17", "N–Rh": "2.15 to 2.33"}, "to_the_nearest_other_copy_Å": "3.09", "mean_bader_charge_e": -0.76, "work_function_eV": 3.03, "largest_move_of_a_slab_atom_Å": 0.17, "structure_Å": "C 0.48 2.80 2.74; N 1.74 2.88 2.00; C 2.80 3.42 2.56; C 2.78 3.86 4.00; N 3.90 3.68 1.80; C 5.09 4.13 2.55; C -4.49 9.17 2.84; N -3.27 9.34 2.07; C -2.09 9.36 2.72; C -2.06 9.01 4.20; N -0.97 9.65 2.08; C 0.24 9.87 2.86"}}, {"copies": 3, "per_nm²": 3.0, "each_further_copy_eV": {"rev-vdW-DF2": 3.48, "r²SCAN+rVV10": 4.02, "optB88-vdW": 3.15, "RPBE": 6.12, "range": "2.97 eV, 71% of their mean size (0.87 eV without RPBE)", "signs": "agree"}, "mean_of_all_copies_eV": {"rev-vdW-DF2": 3.29, "r²SCAN+rVV10": 3.76, "optB88-vdW": 3.07, "RPBE": 5.65}, "in_rev-vdW-DF2": {"copies_by_their_bonds": {"N to 1 Al; N to 1 Al and 1 Rh": 1, "N to 1 Al (×2)": 1, "N to 1 Al; N to 1 Rh": 1}, "bonds_to_the_slab_Å": {"N–Al": "1.99 to 2.07", "N–Rh": "2.14 to 2.49"}, "to_the_nearest_other_copy_Å": "3.05 to 3.16", "mean_bader_charge_e": -0.84, "work_function_eV": 2.63, "largest_move_of_a_slab_atom_Å": 0.27, "structure_Å": "C 4.63 4.67 2.74; N 3.41 4.44 1.98; C 2.43 3.76 2.54; C 2.51 3.29 3.97; N 1.35 3.41 1.78; C 0.27 2.73 2.52; C 8.66 5.82 3.04; N 8.17 4.72 2.22; C 7.63 3.67 2.85; C 7.53 3.71 4.36; N 7.16 2.62 2.17; C 6.78 1.42 2.92; C 6.12 8.31 2.83; N 4.95 7.94 2.05; C 3.78 7.78 2.71; C 3.71 8.05 4.20; N 2.69 7.40 2.06; C 1.51 7.03 2.83"}}, {"copies": 4, "per_nm²": 4.0, "each_further_copy_eV": {"rev-vdW-DF2": 4.15, "r²SCAN+rVV10": 4.39, "optB88-vdW": 4.0, "RPBE": 7.86, "range": "3.86 eV, 76% of their mean size (0.39 eV without RPBE)", "signs": "agree"}, "mean_of_all_copies_eV": {"rev-vdW-DF2": 3.51, "r²SCAN+rVV10": 3.92, "optB88-vdW": 3.3, "RPBE": 6.2}, "in_rev-vdW-DF2": {"copies_by_their_bonds": {"N to 1 Al; N to 1 Al and 1 Rh": 4}, "bonds_to_the_slab_Å": {"N–Al": "2.03 to 2.14", "N–Rh": "2.45"}, "to_the_nearest_other_copy_Å": "3.09", "mean_bader_charge_e": -0.88, "work_function_eV": 2.04, "largest_move_of_a_slab_atom_Å": 0.14, "structure_Å": "C 6.54 10.62 2.96; N 6.71 9.45 2.12; C 6.49 8.26 2.63; C 6.36 8.06 4.13; N 6.35 7.20 1.80; C 6.32 5.89 2.44; C 3.09 5.74 2.96; N 3.26 4.57 2.12; C 3.03 3.38 2.63; C 2.91 3.18 4.13; N 2.90 2.32 1.80; C 2.87 1.01 2.44; C 5.98 2.50 2.96; N 7.13 2.73 2.12; C 8.18 3.34 2.63; C 8.33 3.52 4.13; N 9.14 3.81 1.80; C 10.36 4.28 2.44; C -0.93 7.38 2.96; N 0.23 7.61 2.12; C 1.28 8.22 2.63; C 1.43 8.40 4.13; N 2.23 8.70 1.80; C 3.46 9.17 2.44"}}, {"copies": 5, "per_nm²": 4.9, "each_further_copy_eV": {"rev-vdW-DF2": 8.27, "r²SCAN+rVV10": 8.89, "optB88-vdW": 8.06, "RPBE": 11.21, "range": "3.15 eV, 35% of their mean size (0.83 eV without RPBE)", "signs": "agree"}, "mean_of_all_copies_eV": {"rev-vdW-DF2": 4.46, "r²SCAN+rVV10": 4.91, "optB88-vdW": 4.25, "RPBE": 7.2}, "in_rev-vdW-DF2": {"copies_by_their_bonds": {"H to 1 Rh; N to 1 Al": 2, "N to 1 Al; N to 1 Al and 1 Rh": 2, "N to 1 Al; N to 1 Rh": 1}, "bonds_to_the_slab_Å": {"H–Rh": "1.82 to 1.87", "N–Al": "1.94 to 2.14", "N–Rh": "2.15 to 2.44"}, "to_the_nearest_other_copy_Å": "2.86 to 2.89", "mean_bader_charge_e": -0.78, "work_function_eV": 2.95, "largest_move_of_a_slab_atom_Å": 0.53, "structure_Å": "C 1.81 3.63 5.78; N 1.76 3.43 4.35; C 1.86 2.22 3.87; C 1.87 1.05 4.87; N 1.95 1.93 2.53; C 2.49 0.60 2.31; C 3.06 5.84 2.92; N 3.62 4.80 2.10; C 4.27 3.81 2.72; C 4.64 3.93 4.18; N 4.65 2.76 2.02; C 5.36 1.73 2.72; C -1.04 7.48 2.89; N 0.10 7.70 2.03; C 1.20 8.18 2.54; C 1.40 8.27 4.04; N 2.17 8.61 1.68; C 3.42 9.00 2.30; C -2.81 2.66 4.99; N -2.54 3.18 3.66; C -1.60 4.07 3.54; C -1.05 4.69 4.82; N -1.16 4.49 2.29; C 0.26 4.79 2.30; C 6.02 10.81 2.66; N 6.43 9.61 1.94; C 6.30 8.43 2.53; C 6.13 8.32 4.02; N 6.32 7.31 1.75; C 6.38 6.06 2.50"}}], "denser_layers": "The search stopped once further copies bound over 3.5 eV more weakly than a lone one on PET-MAD. Beyond 4 in the cell further copies bind over 3.5 eV more weakly than a lone one in rev-vdW-DF2, so those rows are forced packings. A real layer may saturate well before that.", "whether_the_methods_agree_on_further_copies": {"margin_eV": 0.05, "on_each_member's_sign": {"agree": 5, "disagree": 0}, "on_each_pair's_order": {"agree": 9, "disagree": 0, "too_close_to_tell": 1}}, "run_times": ["a search for a fragment's layers with the learned potential PET-MAD (154 atoms): 3,114 s on 16 vCPUs (AMD EPYC).", "anneals by molecular dynamics, and relaxations with a learned potential, and not DFT, 5 runs (79 to 139 atoms): 62 to 120 s each on one shared H100.", "relaxations with a learned potential, and not DFT, 5 runs (79 to 139 atoms): 1 to 4 s each on one shared H100.", "rev-vdW-DF2 relaxation of a slab in our DFT code, 18 runs (64 to 139 atoms): 21 to 538 s each on 16 vCPUs (AMD EPYC, Intel Xeon).", "rev-vdW-DF2 single point on a slab in our DFT code, with a search for lower electronic states, 7 runs (64 to 139 atoms): 18 to 726 s each on 16 vCPUs (AMD EPYC, Intel Xeon).", "r²SCAN+rVV10 single point on a slab in our DFT code, with a search for lower electronic states, 6 runs (64 to 139 atoms): 95 to 202 s each on 16 vCPUs (AMD EPYC, Intel Xeon).", "optB88-vdW single point on a slab in our DFT code, with a search for lower electronic states, 6 runs (64 to 139 atoms): 33 to 101 s each on 16 vCPUs (AMD EPYC, Intel Xeon).", "RPBE single point on a slab in our DFT code, with a search for lower electronic states, 6 runs (64 to 139 atoms): 24 to 103 s each on 16 vCPUs (AMD EPYC, Intel Xeon)."]}